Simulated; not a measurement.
{"formula": "Cs4ZnO3", "space_group": "P2_1/c", "property": "refractive index and optical absorption", "method": {"name": "r²SCAN+rVV10 by independent particles, moved to HSE06's gap, without excitons, local fields, phonons or spin–orbit coupling", "program": "dft", "known_error": "In our tests on 54 crystals with direct gaps over 1.2 eV, it missed the refractive index measured below the gap by 3% on average, while Abbe numbers were about a quarter too high, and absorption near the edge was often only half the measured."}, "notes": ["The onsets share the error of HSE06's gap. In our tests on 31 oxides and halides of Zn, Cd, Ga, In, Ge, Sn or Sb, HSE06's gap was nearly always narrower than the measured one, by 0.55 eV on average.", "The remaining notes are on the crystal's structure and ground state.", "The gap of an oxide of Zn, Cd, In or tetravalent Sn in r²SCAN+rVV10 is often half the real one."], "structure": {"cell": {"a": 7.057, "b": 18.32, "c": 6.971, "beta": 114.91}, "sites": [["Cs", "4e", 0.153, 0.0756, 0.1557], ["Cs", "4e", 0.2067, 0.6976, 0.1745], ["Cs", "4e", 0.2979, 0.5008, 0.2047], ["Cs", "4e", 0.3258, 0.196, 0.7881], ["Zn", "4e", 0.2857, 0.6163, 0.7865], ["O", "4e", 0.035, 0.5933, 0.8096], ["O", "4e", 0.3086, 0.6004, 0.5286], ["O", "4e", 0.4905, 0.161, 0.4825]], "relaxed_in": "r²SCAN+rVV10", "starting_structure": "a calculated one from the Materials Project"}, "values": {"refractive_index_at_long_wavelengths": 1.87, "electronic_permittivity": 3.51, "refractive_index_at_589_nm": 1.93, "refractive_index_at_589_nm_by_polarisation": {"along b": 1.9, "at 56° from c": 1.92, "at 31° from a": 1.97}, "birefringence_at_long_wavelengths": 0.058, "birefringence_at_589_nm": 0.077, "abbe_number": 20, "onset_of_direct_absorption_at_1_per_μm_eV": 3.44, "onset_above_band_gap_eV": 0.2, "onset_of_direct_absorption_at_10_per_μm_eV": 4.12, "direct_absorption_at_589_nm_per_μm": 0, "efficiency_of_an_ideal_solar_cell_0.5_μm_thick_by_direct_absorption_percent": 1.5}, "ground_state": {"method": "r²SCAN+rVV10", "program": "dft", "energy_above_hull_meV_per_atom": 0, "magnetic_order": "none"}, "notes_on_the_results": {"notes": ["Every transition is moved up by 0.90 eV, which makes the least direct gap 3.36 eV, as in HSE06. The band gap in HSE06 is 3.24 eV, and without phonons nothing is absorbed between the two.", "The transition across r²SCAN+rVV10's least direct gap, at Γ, is weak: its Kane energy 2|p|²/m is 0.63 eV, as a mean over polarisations. That is summed over the 4 transitions within about 0.03 eV of the lowest. The first transition at that point whose mean Kane energy is 1 eV or more lies 0.08 eV higher.", "Some polarisation reaches 1 per μm at 3.39 eV, and at 3.60 eV all of them do, a spread of 0.21 eV. The first polarisation lies at 50° from c and the last along b, 90° apart.", "Up to 10 eV, the mean ε₂, smoothed by 0.1 eV, has peaks of 3.1 at 5.7 eV and 3.1 at 6.4 eV."]}, "run_times": {"this_property": ["HSE06 single point with band energies (32 atoms, 12 k-points, bands at 8 k-points): 43 s on 32 vCPUs (AMD EPYC).", "r²SCAN+rVV10 single point with independent-particle optics (32 atoms, 24 k-points, 12-point k-mesh for the optics, 280 bands, k·p interpolation between the k-points): 60 s on 16 vCPUs (AMD EPYC).", "r²SCAN+rVV10 single point with independent-particle optics (32 atoms, 24 k-points, 1 k-point for the optics, 56 empty bands): 31 s on 16 vCPUs (AMD EPYC).", "Together these used 47 vCPU-minutes."]}}